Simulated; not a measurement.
{"material": "amorphous Bi₅₆Ta₄₄ oxide", "family": "optical oxide films and glasses", "design": {"base": "Bi", "second": "Ta", "second_percent": 44, "third": null, "third_percent": 0, "fourth": null, "fourth_percent": 0}, "nominal_atomic_percent": {"Bi": 19.05, "O": 65.99, "Ta": 14.97}, "method": "One cell of this glass, which learned potentials quenched from the melt and DFT then relaxed. One cell's values scatter about the glass's. Springs kept the hot anions from pairing. So fast a quench leaves more disorder than a real glass has, and the composition may really crystallise or unmix. VASP then calculated the cells in r²SCAN+rVV10 at one k-point, without spin. A cell counts as relaxed if no force is over 0.15 eV/Å. A learned potential proposes how the ions follow a strain or a field, and directions in which it slides are pinned. That can leave one cell's modulus a fifth too high. The moduli are Voigt's averages, an upper bound. Neighbours are counted within 1.32 times the cation's usual distance to its three nearest anions, and their means are over the cations. The mean bond length averages each kind of bond's median. The formation energy is from the elements' crystals and molecules, whose runs had their own cutoff and k-meshes, with no correction. The electrons' responses are plain r²SCAN's. The spectrum is of independent electrons on a finer mesh, with the empty bands raised by HSE06's shift. Tauc's line is fitted where α is 30,000 to 200,000 per cm, and no gap is given where it ends well below the cells' lowest transitions. The index is at 633 nm, from ε∞ in a finite field, with that spectrum's dispersion.", "check_against_measurements": {"summary": "Against measurements on dense films and bulk glasses of oxides and oxynitrides, this method's mean error, and its root-mean-square error in a change, were: density 1% low and 5% (45 cases); Young's modulus 18% low and 21% (29 cases); index 1% high and 3% (34 cases); dielectric constant κ 3% low and 37% (76 cases); Tauc gap 13% low and 23% (31 cases, and 1 with no value). Over amorphous materials of all sorts, they were 1% high and 2% for 50 bond lengths, and 1% high and 13% for 53 coordination numbers. No formation energy or thermal conductivity was compared.", "properties": {"density": {"bar": "met", "least_change_taken_as_resolved": "12%"}, "Young's modulus": {"bar": "missed, with an error in a change of 21% (23% among films), against a bar of 11% and 64% for predicting no change", "least_change_taken_as_resolved": "26%"}, "refractive index": {"bar": "missed, with an error in a change of 4.1% among films, against a bar of 3.5% and 19% for predicting no change", "least_change_taken_as_resolved": "7%"}, "dielectric constant κ": {"bar": "missed, with an error in a change of 37% (45% among films), against a bar of 15% and 90% for predicting no change", "least_change_taken_as_resolved": "57%"}, "Tauc gap": {"bar": "missed, with an error in a change of 23%, against a bar of 9% and 39% for predicting no change", "least_change_taken_as_resolved": "26%"}, "mean bond length": {"bar": "missed, with an error in a change of 2.7% among films, against a bar of 2% and 22% for predicting no change", "least_change_taken_as_resolved": "4%"}, "mean coordination number": {"bar": "missed, with an error in a change of 13% (15% among films), against a bar of 10% and 69% for predicting no change", "least_change_taken_as_resolved": "17%"}}}, "atoms_in_the_cell": {"Bi": 19, "O": 66, "Ta": 15}, "density_g_per_cm3": 8.232, "youngs_modulus_gpa": 66.068, "mean_coordination": 5.676, "mean_bond_length_angstrom": 2.183, "formation_energy_ev_per_atom": -2.234, "bulk_modulus_gpa": 52.612, "shear_modulus_gpa": 25.594, "electronic_dielectric_constant": 4.797, "hse06_gap_between_levels_at_gamma_ev": 4.274, "failures": [], "structure_from_the_learned_potential": {"cubic_cell_side_angstrom": 11.658, "positions_angstrom": {"Bi": [[6.747, 9.07, 8.602], [11.64, 2.358, 2.818], [2.965, 4.254, 2.676], [5.701, 9.422, 5.389], [6.706, 5.972, 6.528], [11.243, 6.75, 6.464], [9.637, 7.003, 1.556], [4.785, 9.242, 2.097], [2.289, 5.239, 9.134], [9.978, 8.925, 10.107], [5.568, 4.257, 9.821], [5.797, 2.239, 1.575], [8.119, 2.328, 10.21], [10.338, 10.783, 7.163], [5.001, 0.685, 8.051], [2.299, 9.303, 6.15], [2.528, 2.199, 11.325], [9.023, 3.076, 6.595], [1.48, 10.739, 1.755]], "O": [[5.157, 0.512, 0.257], [8.802, 9.642, 8.494], [7.925, 7.12, 9.488], [6.632, 3.398, 11.507], [9.452, 10.541, 4.826], [6.911, 1.894, 3.966], [9.543, 7.654, 3.555], [1.033, 3.465, 1.204], [6.19, 9.489, 0.321], [2.501, 6.199, 1.647], [8.6, 1.053, 6.022], [6.862, 10.722, 4.049], [10.791, 5.193, 1.73], [9.293, 0.767, 2.906], [4.097, 7.576, 5.976], [6.513, 11.356, 9.543], [9.79, 1.749, 8.485], [1.672, 1.129, 2.528], [2.227, 0.011, 9.982], [0.987, 3.474, 10.307], [4.007, 5.511, 7.864], [3.53, 3.491, 9.842], [5.295, 7.069, 2.077], [3.328, 6.526, 10.53], [5.693, 1.764, 6.379], [3.37, 11.093, 2.806], [11.205, 10.402, 9.31], [7.006, 8.224, 6.672], [4.317, 1.992, 3.587], [3.322, 8.823, 0.676], [0.91, 2.143, 7.828], [1.176, 0.937, 5.036], [9.908, 5.608, 10.849], [9.83, 9.805, 2.182], [1.795, 4.481, 6.552], [1.36, 8.73, 10.414], [3.642, 11.087, 5.489], [0.434, 10.208, 3.534], [8.112, 4.191, 9.183], [4.481, 4.598, 5.374], [2.429, 5.966, 4.272], [8.776, 5.776, 7.067], [6.131, 2.378, 8.996], [10.623, 7.157, 8.559], [3.076, 9.555, 8.152], [11.145, 0.356, 0.827], [8.76, 10.504, 11.292], [6.756, 6.707, 4.534], [10.335, 3.014, 10.873], [7.063, 3.995, 5.465], [0.324, 7.658, 4.313], [7.742, 0.691, 0.869], [10.957, 2.942, 5.662], [0.778, 8.015, 1.508], [5.599, 4.219, 2.996], [2.993, 8.601, 3.458], [0.924, 10.621, 7.314], [0.823, 5.993, 11.165], [6.034, 10.62, 7.117], [7.958, 5.788, 1.899], [3.164, 2.223, 5.71], [10.787, 4.422, 8.342], [1.667, 7.076, 6.926], [1.287, 3.465, 4.024], [3.943, 3.189, 0.916], [10.788, 8.858, 6.107]], "Ta": [[3.22, 5.915, 6.133], [6.647, 11.16, 11.404], [1.253, 2.744, 5.954], [10.553, 9.198, 4.061], [6.418, 5.903, 2.904], [8.085, 0.437, 4.33], [9.18, 5.865, 9.032], [11.364, 4.582, 0.025], [11.262, 2.811, 9.029], [2.94, 0.728, 4.291], [5.471, 2.939, 4.993], [1.588, 10.206, 9.154], [1.741, 7.353, 3.096], [2.158, 7.468, 0.004], [9.501, 11.369, 1.254]]}}, "structure_relaxed_by_dft": {"cubic_cell_side_angstrom": 11.601, "positions_angstrom": {"Bi": [[6.725, 9.199, 8.49], [0.023, 2.274, 3.106], [2.972, 4.166, 2.628], [5.641, 9.432, 5.267], [6.746, 6.136, 6.427], [11.164, 6.715, 6.429], [9.672, 7.097, 1.537], [4.858, 9.202, 1.903], [2.067, 5.215, 9.098], [10.039, 8.806, 9.962], [5.287, 4.337, 9.751], [5.764, 2.02, 1.521], [7.617, 2.156, 9.889], [10.322, 10.873, 7.163], [4.501, 0.728, 7.478], [2.3, 9.189, 6.146], [2.294, 2.166, 11.326], [8.976, 3.179, 6.572], [1.568, 10.653, 1.785]], "O": [[5.253, 11.576, 0.647], [8.823, 9.682, 8.408], [7.874, 7.146, 9.348], [6.395, 3.174, 11.381], [9.444, 10.536, 4.82], [7.012, 1.93, 3.764], [9.575, 7.636, 3.584], [1.024, 3.502, 1.252], [6.411, 9.101, 0.244], [2.489, 6.195, 1.61], [8.539, 1.115, 5.942], [6.845, 10.72, 3.953], [10.719, 5.238, 1.806], [9.403, 0.797, 2.877], [4.173, 7.482, 6.018], [6.588, 11.311, 9.648], [9.646, 1.593, 8.441], [1.763, 1.154, 2.499], [2.317, 0.025, 9.959], [0.842, 3.554, 10.27], [3.95, 5.357, 7.888], [3.3, 3.538, 9.887], [5.204, 6.998, 1.956], [3.238, 6.473, 10.463], [5.691, 1.86, 6.159], [3.403, 11.041, 3.025], [11.201, 10.428, 9.251], [7.057, 8.321, 6.526], [4.198, 2.121, 3.758], [3.286, 8.838, 0.574], [0.755, 2.105, 7.919], [0.991, 1.031, 4.901], [9.786, 5.56, 10.803], [9.888, 9.796, 2.216], [1.742, 4.471, 6.611], [1.268, 8.687, 10.344], [3.675, 11.139, 5.6], [0.519, 10.205, 3.59], [7.904, 4.209, 9.05], [4.552, 4.554, 5.362], [2.485, 5.921, 4.283], [8.813, 5.795, 6.971], [5.758, 2.471, 8.81], [10.611, 7.044, 8.54], [3.11, 9.466, 8.148], [11.277, 0.315, 0.779], [8.854, 10.322, 11.314], [6.707, 6.79, 4.388], [10.198, 2.947, 10.956], [7.265, 4.135, 5.285], [0.422, 7.677, 4.355], [7.825, 0.671, 0.796], [10.886, 3.006, 5.569], [0.781, 8.056, 1.566], [5.649, 4.175, 2.894], [3.093, 8.542, 3.411], [1.016, 10.616, 7.269], [0.713, 6.009, 11.161], [5.957, 10.665, 6.997], [7.927, 5.905, 1.762], [2.956, 1.925, 6.117], [10.556, 4.283, 8.32], [1.708, 7.052, 6.893], [1.519, 3.38, 4.138], [3.853, 2.926, 0.954], [10.775, 8.857, 6.128]], "Ta": [[3.259, 5.848, 6.144], [6.81, 10.862, 11.428], [1.188, 2.722, 6.127], [10.583, 9.178, 4.095], [6.402, 5.913, 2.783], [8.141, 0.424, 4.268], [9.054, 5.786, 9.011], [11.236, 4.539, 0.116], [10.98, 2.71, 9.152], [2.883, 0.805, 4.283], [5.723, 3.082, 4.792], [1.625, 10.183, 9.123], [1.814, 7.309, 3.104], [2.102, 7.425, 0.001], [9.604, 11.345, 1.221]]}}, "run_times": ["melt and quench on the learned potential PET-MAD-S 1.6 (with VASP's single points, to correct its pressure), 6 runs (100 atoms): 6,060 to 10,302 s each on 4 vCPUs (AMD EPYC).", "r²SCAN+rVV10 relaxation in VASP, 6 runs (100 atoms): 539 to 1,971 s each on 16 vCPUs (AMD EPYC, Intel Xeon).", "r²SCAN response to a field in VASP, 3 runs (100 atoms): 2,204 to 5,669 s each on 16 vCPUs (AMD EPYC).", "r²SCAN response to a field in VASP (again, by damped steps, as the Born charges had missed their sum rule), 2 runs (100 atoms): 3,600 to 5,499 s each on 16 vCPUs (AMD EPYC).", "r²SCAN+rVV10 force constants in VASP (100 atoms): 982 s on 16 vCPUs (AMD EPYC).", "r²SCAN+rVV10 elastic constants in VASP, 6 runs (100 atoms): 916 to 1,858 s each on 16 vCPUs (AMD EPYC).", "HSE06 levels in VASP, 4 runs (100 atoms): 256 to 411 s each on 16 vCPUs (AMD EPYC, Intel Xeon).", "r²SCAN optical spectrum in VASP, 4 runs (100 atoms): 617 to 999 s each on 16 vCPUs (AMD EPYC, Intel Xeon).", "r²SCAN response to a field in VASP, with no result: 7,235 s on 16 vCPUs (AMD EPYC).", "r²SCAN response to a field in VASP (again, by damped steps, as the Born charges had missed their sum rule), with no result: 3,715 s on 16 vCPUs (AMD EPYC)."]}